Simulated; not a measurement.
{"formula": "SrMg2WN4", "space_group": "Pmn2_1", "property": "electronic permittivity and Born charges", "method": {"name": "HSE06 perturbation theory, with the ions held, on the structure from r²SCAN", "program": "dft", "known_error": "In our tests of HSE06 on 19 crystals without moments, the electronic permittivity was typically 2% from the measured one, and at worst 35% too low."}, "notes": ["The indices and the reflectance, at normal incidence, hold well below the gap and above the vibrations, and the polarisability is by Clausius and Mossotti's relation. A single permittivity is a mean over directions, and the single index and the reflectance follow from the mean electronic permittivity. The principal indices are listed lowest first, and the birefringence is their spread.", "Tensors have x along a and y in the plane of a and b, and a Born tensor is that of the atom at its site's listed position, with a row for each direction of the field. An element's sites are numbered in the structure's order.", "The structure's stability wasn't tested in HSE06.", "The values leave out spin–orbit coupling.", "The remaining notes are on the crystal's structure and ground state.", "The gap in r²SCAN is typically 20 to 30% too narrow, by our tests."], "values": {"electronic_permittivity": 4.55, "refractive_index": 2.13, "principal_refractive_indices": [2.113, 2.143, 2.146], "birefringence": 0.033, "reflectance_below_the_gap": 0.131, "electronic_polarisability_Å3_per_formula_unit": 15.2, "electronic_permittivity_tensor": [[4.6, 0, 0], [0, 4.47, 0], [0, 0, 4.59]], "born_charges_e": [{"site": "Sr", "mean": 2.46, "tensor": [[2.74, 0, 0], [0, 2.23, -0.13], [0, -0.23, 2.41]]}, {"site": "Mg", "mean": 2.13, "tensor": [[2.04, -0.24, -0.28], [0.23, 2.24, 0.16], [0.39, -0.17, 2.12]]}, {"site": "W", "mean": 3.24, "tensor": [[3.34, 0, 0], [0, 3.01, -0.24], [0, -0.27, 3.38]]}, {"site": "N1", "mean": -2.4, "tensor": [[-1.52, 0, 0], [0, -3.87, -0.39], [0, -0.32, -1.8]]}, {"site": "N2", "mean": -2.43, "tensor": [[-1.5, 0, 0], [0, -1.58, -0.27], [0, -0.27, -4.2]]}, {"site": "N3", "mean": -2.57, "tensor": [[-3.57, 1.05, -0.91], [0.75, -2.13, 0.34], [-0.97, 0.46, -2.02]]}]}, "structure": {"cell": {"a": 7.481, "b": 5.738, "c": 5.477}, "sites": [["Sr", "2a", 0, 0.1852, 0], ["Mg", "4b", 0.2472, 0.3285, 0.4843], ["W", "2a", 0, 0.804, 0.477], ["N", "2a", 0, 0.1317, 0.5234], ["N", "2a", 0, 0.7573, 0.139], ["N", "4b", 0.2014, 0.6643, 0.6108]], "relaxed_in": "r²SCAN", "starting_structure": "a calculated one from the Alexandria database"}, "ground_state": {"method": "r²SCAN", "program": "dft", "energy_above_hull_meV_per_atom": 23, "magnetic_order": "none"}, "run_times": {"this_property": ["HSE06 single point (16 atoms, 18 k-points): 12 s on 16 vCPUs (AMD EPYC).", "HSE06 DFPT permittivity and Born charges with their ground state (16 atoms, 18 k-points, further k-points of its own for the field's response): 55 s on 16 vCPUs (AMD EPYC).", "Together these used 18 vCPU-minutes."]}}